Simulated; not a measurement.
{"formula": "RaCo2P2", "space_group": "I4/mmm", "property": "relaxed structure and formation energy", "method": {"name": "r²SCAN", "program": "dft", "known_error": "On magnetic metals in our tests, it missed measured formation enthalpies by 0.08 eV per atom and volumes by 2% on average."}, "notes": ["DFT took every step of the relaxation. No distortion of lower symmetry was looked for, except any that an order of spins or orbitals brings, so the crystal may be unstable against one.", "The values with spin–orbit coupling rest on a further run, with no atom moved and the spins started along c. All the others leave it out.", "The hull is built from a list of measured and predicted phases of these elements, in the same method. Most of those were relaxed by a learned potential and then loosely by DFT, which in a few left the potential's cell as it was.", "In our tests the cohesive energies of 22 transition metals missed by 0.4 eV per atom on average, and a compound carries its elements' errors in proportion.", "The states at the Fermi level are averaged over about 0.1 eV.", "The formation energy is relative to bcc Ra, ferromagnetic fcc Co (lower in r²SCAN than its usual form) and black P (measured enthalpies usually start from red P or else from white P, which lies higher).", "Our list of phases has no other structure of this formula, so none was compared.", "Nearly all the compounds of Ra from which the hull is built are copies of like elements' compounds, so a missing competing phase is likelier than usual.", "r²SCAN puts the magnetic metals Cr, Fe and Co too low in energy beside many of their compounds, so one that has been made can seem unstable, most of all where that element is among its competing phases. In our tests, the formation energies of CoSb, Co₂P, Zr₂Co, HfCo₂, FeGe, FeSi and Cr₃Si lay about 0.1 to 0.2 eV per atom above measured ones, but those of Pt's alloys with Cr or Fe (CrPt₃, FePt, FePt₃ and Fe₃Pt) lay about as far below.", "Radium has no stable isotope, so this crystal is radioactive.", "r²SCAN can give a metal moments that are too large, or that the real one lacks, and can choose the wrong order."], "caution": "Some of these results are doubtful; see the notes after them.", "values": {"formation_energy_eV_per_atom": -0.776, "energy_above_hull_meV_per_atom": 0, "cohesive_energy_eV_per_atom": 4.31, "band_gap_eV": 0.0, "states_at_fermi_level_per_eV_per_atom": 0.47, "unenhanced_sommerfeld_coefficient_mJ_per_K2_per_mol_of_atoms": 1.1, "density_g_per_cm3": 7.23, "volume_Å3_per_atom": 18.63, "magnetic_order": "ferromagnetic", "kind_of_order_is_decided_in_this_method": false, "net_moment_μB_per_formula_unit": 1.09, "formation_energy_with_spin_orbit_eV_per_atom": -0.777, "band_gap_with_spin_orbit_eV": 0.0, "states_at_fermi_level_with_spin_orbit_per_eV_per_atom": 0.47, "dimensions_of_bonding": 3, "is_polar": false, "nearest_neighbours_Å": {"Co–P": 2.2, "Ra–P": 3.42}, "neighbours": {"Ra": "8 P at 3.42 Å [RaP₈ cube]", "Co": "4 P at 2.20 Å and 4 Co at 2.71 Å [CoP₄ tetrahedron, angles 104 to 121°]", "P": "4 Co at 2.20 Å and 4 Ra at 3.42 Å"}, "shortest_distances_of_other_pairs_Å": {"Ra–Co": 3.7, "Ra–Ra": 3.83}, "lowest_mixture_of_other_formulas": [{"formula": "Co2P", "space_group": "Fm-3m", "share_of_atoms": 0.6, "formation_energy_eV_per_atom": -0.455, "structure_is_by_analogy": true}, {"formula": "Ra5P4", "space_group": "Cmce", "share_of_atoms": 0.225, "formation_energy_eV_per_atom": -1.086, "structure_is_by_analogy": true}, {"formula": "Ra3P4", "space_group": "Fdd2", "share_of_atoms": 0.175, "formation_energy_eV_per_atom": -1.027, "structure_is_by_analogy": true}], "energy_above_that_mixture_meV_per_atom": -79}, "structure": {"cell": {"a": 3.835, "c": 12.669}, "sites": [["Ra", "2a", 0, 0, 0], ["Co", "4d", 0, 0.5, 0.25], ["P", "4e", 0, 0, 0.3354]], "relaxed_in": "r²SCAN", "before_relaxation": {"source": "a guess, made by putting other elements into another crystal's structure, with its cell estimated from like compounds, by learned potentials and a fit to DFT's volumes", "space_group": "I4/mmm", "cell": {"a": 3.905, "c": 12.737}, "sites": [["Ra", "2a", 0, 0, 0], ["Co", "4d", 0, 0.5, 0.25], ["P", "4e", 0, 0, 0.3384]]}}, "notes_on_the_results": {"notes": ["Through its 8 P, Ra shares faces with 4 Ra, edges with 4 Ra and 8 Co, and corners with 16 Co. Through its 4 P, Co shares edges with 4 Ra and 4 Co, and corners with 8 Ra and 4 Co (Co–P–Co 121°).", "The Co₂P in the mixture lies 50 meV per atom below a measured form, which is in space group Pnma (COD 9009202).", "The relaxed crystal is itself among the listed phases, one built by analogy with a form of BaNi₂P₂.", "The magnetic order is undecided, since the lowest states are too close to rank with confidence."]}, "run_times": {"relaxation_and_ground_state": ["r²SCAN single point, 12 runs: from 14 s (5 atoms, 400 k-points, light settings) to 71 s (10 atoms, 200 k-points, spin-polarised, light settings) on 4 vCPUs (Intel Xeon), summing to 7.6 min.", "r²SCAN single point, 5 runs (spin-polarised): from 8 s (10 atoms, 288 k-points, light settings) to 37 s (10 atoms, 480 k-points) on 16 vCPUs, summing to 1.7 min.", "r²SCAN relaxation (5 atoms, 400 k-points, spin-polarised, 7 steps): 2.0 min on 4 vCPUs (Intel Xeon).", "r²SCAN relaxation (10 atoms, 200 k-points, spin-polarised, 6 steps): 44 s on 16 vCPUs (AMD EPYC).", "r²SCAN single point with band energies (5 atoms, 972 k-points, bands at 210 k-points, spin-polarised): 16 s on 16 vCPUs (Intel Xeon).", "r²SCAN single point with density of states (5 atoms, 243 k-points, 1,944-point k-mesh for the density of states, spin-polarised): 33 s on 4 vCPUs (Intel Xeon).", "r²SCAN+SOC single point with density of states (5 atoms, 243 k-points, 1,944-point k-mesh for the density of states): 43 s on 16 vCPUs (Intel Xeon).", "Together these used 95 vCPU-minutes."]}}